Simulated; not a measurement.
{"formula": "ScInTe3", "space_group": "Cmc2_1", "property": "large polarons", "method": {"name": "r²SCAN+rVV10, by Fröhlich's model and Feynman's solution of it, from the band masses, the Born charges and the vibrations at Γ, with the response to a field in r²SCAN", "program": "dft", "known_error": "In our tests on six simple semiconductors and halides, the electrons' coupling lay within 20% of the value that follows from measurements in five (listed by Devreese, arXiv:cond-mat/0004497) and was half of it in CuCl (whose measured phonon we took from memory), and holes, edges of d or f bands and compounds of Pb, Bi or Po weren't tested."}, "notes": ["Spin–orbit coupling is left out. Where an edge is made of the levels of In or Te, other than s levels, it can change that carrier's mass severalfold, and the other values change with the mass.", "Masses are in electron masses, at the polar phonons' energy from each band edge, and α is the Fröhlich coupling. The model leaves out short-range forces, which can trap a carrier whatever its α.", "Here k is in the reciprocal vectors of the cell that is given.", "The remaining notes are on the crystal's structure and ground state.", "Without spin–orbit coupling, a narrow gap in r²SCAN+rVV10 of a compound of Sb, Te, Hg or Tl can be too wide as well as too narrow.", "With spin–orbit coupling a gap in r²SCAN+rVV10 is usually too narrow, so it needn't be nearer the real one than the gap without."], "caution": "Some of these results are doubtful; see the notes after them.", "values": {"electron_frohlich_coupling": null, "electron_polaron_binding_meV": null, "electron_polaron_mass_m_e": null, "hole_frohlich_coupling": 0.598, "hole_polaron_binding_meV": 15, "hole_polaron_mass_m_e": 0.55, "mean_longitudinal_polar_phonon_meV": 25}, "structure": {"cell": {"a": 4.281, "b": 21.829, "c": 7.065}, "sites": [["Sc", "4a", 0, 0.1675, 0], ["In", "4a", 0, 0.3808, 0.0805], ["Te", "4a", 0, 0.0582, 0.7543], ["Te", "4a", 0, 0.2683, 0.2817], ["Te", "4a", 0, 0.3965, 0.6951]], "relaxed_in": "r²SCAN+rVV10", "starting_structure": "a calculated one from the Alexandria database"}, "ground_state": {"method": "r²SCAN+rVV10", "program": "dft", "energy_above_hull_meV_per_atom": 14, "magnetic_order": "none"}, "notes_on_the_results": {"notes": ["ε∞ is 9.65 and ε₀ is 15.0, and 1/ε∞ − 1/ε₀, as a mean over directions, is 0.0357. The longitudinal polar modes that screen most lie between 22 and 30 meV.", "Electrons, at the zone-boundary point k = (0.5, 0.5, 0.5): by our interpolation, one of their bands is flat, or curves the other way, in some direction, so no mass is given, and the model isn't applied.", "Holes, at Γ: the conductivity mass is 0.49, and α uses ⟨√m⟩² = 0.49. Summed over the polar modes, α is 0.60, and with a mean phonon of 25 meV the length √(ħ/2mω) is 17.5 Å. The polaron is bound by 15.1 meV, and its mass is 0.55. With the band's anisotropy, the coupling adds to the polaron's mass, to first order, as α = 0.70 would in a round band. By direction and band, the masses run from about 0.20 to 0.82 or more, so one mass stands for them only roughly.", "Each band within 0.12 eV of an edge is calculated out to 0.4 Å⁻¹ from it, and interpolated smoothly between the calculated directions. The conductivity mass is from the carriers' mean squared speed in those bands, by Boltzmann's weights. Their kT is set to two fifths of the phonons' energy, so that a parabolic band's current would be carried at that energy.", "For the coupling and the range of masses, a band is taken as a parabola in each direction, which understates α and the polaron's mass where it flattens further out. Where it doesn't reach the phonons' energy, the parabola is fitted where it comes nearest to that, and is rough. In the coupling, a split-off band counts by its Boltzmann factor at 300 K, or is left out if it's over 0.04 eV away and flat in some direction. A polaron's mass is the conductivity mass times the factor that Feynman's whole solution gives for the ellipsoid that best fits its band.", "With so narrow a calculated gap, ε∞ and a light band's mass can be far off, and the polarons' values with them."]}, "run_times": {"this_property": ["r²SCAN+rVV10 finite-difference Γ-point phonons with their ground state (10 atoms, 60 k-points): 5.1 min on 16 vCPUs (AMD EPYC).", "r²SCAN DFPT permittivity and Born charges with their ground state (10 atoms, 60 k-points, 512-point k-mesh for the field's response in a reduced basis): 5.0 min on 16 vCPUs (AMD EPYC 7R43).", "r²SCAN+rVV10 single point with band energies, 2 runs (10 atoms, 60 k-points): 13 s (bands at 56 k-points) and 29 s (bands at 91 k-points) on 16 vCPUs.", "r²SCAN+rVV10 single point with band energies, 3 runs (10 atoms, 60 k-points): from 26 s (bands at 4 k-points) to 4.8 min (bands at 169 k-points) on 4 vCPUs (Intel Xeon), summing to 5.7 min.", "Together these used 3.3 vCPU-hours."]}}